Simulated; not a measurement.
{"formula": "PtCu4Au", "space_group": "Immm", "property": "plasma frequency and Fermi velocity", "method": {"name": "r²SCAN", "program": "The DFT code and BoltzTraP2 26.3.1", "known_error": "In our tests on 28 metals, its plasma frequencies missed the measured ones by 13% in the median and were mostly too high, most of all in the magnets Fe and FeSn, at 1.7 and 2.6 times the measured."}, "notes": ["BoltzTraP2 interpolated the bands from 1106 irreducible k-points. The sums over the Fermi surface are at 300 K, without spin–orbit coupling. The plasma frequency is Drude's, unscreened. All electrons are taken to have one mean free path λ, which isn't calculated. Correlations that make electrons heavier are left out."], "values": {"plasma_frequency_eV": 6.05, "rms_fermi_velocity_1e5_m_per_s": 7.41, "resistivity_times_mean_free_path_1e-16_ohm_m2": 10.4, "lowest_plasma_frequency_eV": 5.73, "highest_plasma_frequency_eV": 6.58, "resistivity_times_mean_free_path_along_best_axis_1e-16_ohm_m2": 8.08, "resistivity_times_mean_free_path_along_worst_axis_1e-16_ohm_m2": 12.1}, "structure": {"cell": {"a": 4.14, "b": 5.371, "c": 7.169}, "sites": [["Pt", "2a", 0, 0, 0], ["Cu", "8l", 0, 0.2576, 0.3334], ["Au", "2d", 0.5, 0, 0.5]], "relaxed_in": "r²SCAN", "starting_structure": "a calculated one from the Alexandria database"}, "ground_state": {"method": "r²SCAN", "program": "dft", "energy_above_hull_meV_per_atom": 75, "magnetic_order": "none"}, "notes_on_the_results": {"notes": ["The plasma frequency is 6.58 eV along b, 5.82 along a and 5.73 along c, with a root mean square of 6.05. On their own k-mesh, these sums have 0.34 states per eV and atom at the Fermi level.", "The resistivity times λ is 8.08 × 10⁻¹⁶ Ω m² along b, 12.1 along c and 12.1 along a, with a harmonic mean of 10.4."]}, "run_times": {"this_property": ["r²SCAN single point with band energies, 3 runs (6 atoms, 600 k-points): from 22 s (bands at 163 k-points) to 40 s (bands at 320 k-points) on 4 vCPUs (Intel Xeon), summing to 99 s.", "r²SCAN single point with band energies, 2 runs (6 atoms, 600 k-points): 9 s (bands at 407 k-points) and 18 s (bands at 1,106 k-points) on 16 vCPUs (Intel Xeon).", "BoltzTraP2, band interpolation and Boltzmann transport, 3 runs (6 atoms, 3 bands): from 6 s (163 irreducible k-points) to 9 s (1,106 irreducible k-points) on 4 vCPUs (AMD EPYC), summing to 21 s.", "Together these used 15 vCPU-minutes."]}}